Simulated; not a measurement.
{"formula": "Ag2NiCl4", "space_group": "Cmmm", "property": "band gap", "method": {"name": "HSE06, without phonons or spin–orbit coupling", "program": "dft", "known_error": "In our tests on 44 magnetic insulators of 3d metals, HSE06 missed the measured gap, mostly an edge of absorption, by 0.7 eV on average, and was usually too wide."}, "notes": ["Whether the gap is direct is judged in the zone of the magnetic cell, which is twice as large as the crystal's primitive cell and folds its bands.", "Excitations within a partly filled d shell can absorb light far below this gap.", "The remaining notes are on the crystal's structure and ground state.", "r²SCAN+U can choose the wrong magnetic order, or give one to a crystal that really has none."], "values": {"band_gap_eV": 2.94, "gap_type": "indirect", "least_direct_gap_eV": 3.04, "sizes_of_the_largest_moments_within_atomic_spheres_μB": {"Ni": 1.7}}, "structure": {"cell": {"a": 8.228, "b": 10.869, "c": 3.599}, "sites": [["Ag", "4e", 0.25, 0.25, 0], ["Ni", "2c", 0.5, 0, 0.5], ["Cl", "4g", 0.2981, 0, 0], ["Cl", "4j", 0, 0.2761, 0.5]], "relaxed_in": "r²SCAN+U (U = 2.4 eV on Ni)", "starting_structure": "a calculated one, made by putting other elements into a structure from the Materials Project or the Crystallography Open Database and relaxing it with the learned potential PET-OMat"}, "ground_state": {"method": "r²SCAN+U", "program": "dft", "energy_above_hull_meV_per_atom": 22, "band_gap_eV": 1.71, "magnetic_order": "antiferromagnetic"}, "run_times": {"this_property": ["HSE06 single point with band energies (14 atoms, 30 k-points, bands at 10 k-points, spin-polarised): 54 s on 16 vCPUs (Intel Xeon)."]}}